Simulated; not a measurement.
{"formula": "C15H10ClNO", "space_group": "P-1", "property": "electric field gradients and quadrupole couplings", "method": {"name": "r²SCAN+rVV10", "program": "dft", "known_error": "In our tests on 74 crystals, 83 quadrupole couplings of various elements lay typically 10% from the measured ones, and within 25% four times in five, though small ones can be far off."}, "notes": ["The gradients are for atoms at rest. Vzz is the tensor's principal value of largest size. A coupling is the size of eQVzz/h, for the isotope's tabulated quadrupole moment Q (Stone, IAEA, INDC(NDS)-0833, 2021). A site's number counts its element's sites in the structure's order.", "Our tests had no ²H, and no ¹⁴N in a molecule. Where water or a CH₃, NH₃ or NH₄ group turns, a measured coupling is an average, and can be far smaller.", "The remaining notes are on the crystal's structure and ground state.", "In a crystal of molecules, the gap in r²SCAN+rVV10 was typically 35 to 45% narrower than by G₀W₀ in our tests."], "values": {"sites": {"C1": {"Vzz_1e21_V_per_m2": 2.97, "asymmetry": 0.09}, "C2": {"Vzz_1e21_V_per_m2": -3.61, "asymmetry": 0.68}, "C3": {"Vzz_1e21_V_per_m2": 2.67, "asymmetry": 0.26}, "C4": {"Vzz_1e21_V_per_m2": 3.09, "asymmetry": 0.06}, "C5": {"Vzz_1e21_V_per_m2": 2.98, "asymmetry": 0.12}, "C6": {"Vzz_1e21_V_per_m2": 1.4, "asymmetry": 0.68}, "C7": {"Vzz_1e21_V_per_m2": 2.13, "asymmetry": 0.7}, "C8": {"Vzz_1e21_V_per_m2": 2.49, "asymmetry": 0.25}, "C9": {"Vzz_1e21_V_per_m2": -3.37, "asymmetry": 0.36}, "C10": {"Vzz_1e21_V_per_m2": 3.02, "asymmetry": 0.12}, "C11": {"Vzz_1e21_V_per_m2": 3.1, "asymmetry": 0.13}, "C12": {"Vzz_1e21_V_per_m2": 2.36, "asymmetry": 0.66}, "C13": {"Vzz_1e21_V_per_m2": 2.39, "asymmetry": 0.46}, "C14": {"Vzz_1e21_V_per_m2": 3.07, "asymmetry": 0.12}, "C15": {"Vzz_1e21_V_per_m2": 3.0, "asymmetry": 0.13}, "H1": {"Vzz_1e21_V_per_m2": 2.84, "asymmetry": 0.07, "isotope": "2H", "quadrupole_coupling_size_MHz": 0.196, "highest_NQR_line_MHz": 0.151}, "H2": {"Vzz_1e21_V_per_m2": 2.86, "asymmetry": 0.05, "isotope": "2H", "quadrupole_coupling_size_MHz": 0.198, "highest_NQR_line_MHz": 0.151}, "H3": {"Vzz_1e21_V_per_m2": 2.81, "asymmetry": 0.07, "isotope": "2H", "quadrupole_coupling_size_MHz": 0.194, "highest_NQR_line_MHz": 0.149}, "H4": {"Vzz_1e21_V_per_m2": 2.82, "asymmetry": 0.07, "isotope": "2H", "quadrupole_coupling_size_MHz": 0.195, "highest_NQR_line_MHz": 0.15}, "H5": {"Vzz_1e21_V_per_m2": 2.84, "asymmetry": 0.06, "isotope": "2H", "quadrupole_coupling_size_MHz": 0.196, "highest_NQR_line_MHz": 0.15}, "H6": {"Vzz_1e21_V_per_m2": 2.85, "asymmetry": 0.05, "isotope": "2H", "quadrupole_coupling_size_MHz": 0.197, "highest_NQR_line_MHz": 0.15}, "H7": {"Vzz_1e21_V_per_m2": 2.86, "asymmetry": 0.05, "isotope": "2H", "quadrupole_coupling_size_MHz": 0.198, "highest_NQR_line_MHz": 0.151}, "H8": {"Vzz_1e21_V_per_m2": 2.88, "asymmetry": 0.06, "isotope": "2H", "quadrupole_coupling_size_MHz": 0.199, "highest_NQR_line_MHz": 0.153}, "H9": {"Vzz_1e21_V_per_m2": 2.88, "asymmetry": 0.05, "isotope": "2H", "quadrupole_coupling_size_MHz": 0.199, "highest_NQR_line_MHz": 0.152}, "H10": {"Vzz_1e21_V_per_m2": 2.83, "asymmetry": 0.06, "isotope": "2H", "quadrupole_coupling_size_MHz": 0.195, "highest_NQR_line_MHz": 0.149}, "O": {"Vzz_1e21_V_per_m2": 17.0, "asymmetry": 0.28, "isotope": "17O", "quadrupole_coupling_size_MHz": 10.5, "highest_NQR_line_MHz": 3.1}, "N": {"Vzz_1e21_V_per_m2": 12.0, "asymmetry": 0.65, "isotope": "14N", "quadrupole_coupling_size_MHz": 5.91, "highest_NQR_line_MHz": 5.39}, "Cl": {"Vzz_1e21_V_per_m2": 34.5, "asymmetry": 0.13, "Vzz_axis": "towards a neighbouring C", "isotope": "35Cl", "quadrupole_coupling_size_MHz": 68.1, "highest_NQR_line_MHz": 34.2}}}, "structure": {"cell": {"a": 5.669, "b": 7.025, "c": 14.404, "alpha": 79.02, "beta": 82.17, "gamma": 89.86}, "sites": [["C", "2i", 0.0145, 0.0031, 0.3107], ["C", "2i", 0.0342, 0.9005, 0.8539], ["C", "2i", 0.1031, 0.0973, 0.2191], ["C", "2i", 0.1775, 0.6009, 0.2027], ["C", "2i", 0.1841, 0.5164, 0.2978], ["C", "2i", 0.1995, 0.2595, 0.4957], ["C", "2i", 0.2108, 0.0877, 0.6706], ["C", "2i", 0.2577, 0.9908, 0.8373], ["C", "2i", 0.3034, 0.1834, 0.5742], ["C", "2i", 0.3452, 0.0844, 0.7454], ["C", "2i", 0.3726, 0.5902, 0.1341], ["C", "2i", 0.3882, 0.4221, 0.3252], ["C", "2i", 0.3946, 0.3291, 0.4247], ["C", "2i", 0.4156, 0.5869, 0.7439], ["C", "2i", 0.4244, 0.5044, 0.8389], ["H", "2i", 0.0122, 0.2663, 0.4888], ["H", "2i", 0.0189, 0.6746, 0.1824], ["H", "2i", 0.0306, 0.5231, 0.351], ["H", "2i", 0.1199, 0.0021, 0.3682], ["H", "2i", 0.2755, 0.1708, 0.2045], ["H", "2i", 0.2589, 0.6624, 0.7229], ["H", "2i", 0.2729, 0.5165, 0.892], ["H", "2i", 0.3614, 0.9885, 0.8953], ["H", "2i", 0.3654, 0.6538, 0.0598], ["H", "2i", 0.5181, 0.1572, 0.7318], ["O", "2i", 0.4573, 0.7942, 0.4472], ["N", "2i", 0.4, 0.7022, 0.5422], ["Cl", "2i", 0.0774, 0.2209, 0.032]], "relaxed_in": "r²SCAN+rVV10", "starting_structure": "a measured one from the Crystallography Open Database"}, "ground_state": {"method": "r²SCAN+rVV10", "program": "dft", "energy_above_hull_meV_per_atom": 298, "magnetic_order": "none"}, "notes_on_the_results": {"notes": ["By Löwdin's projections, Cl's p orbital along the axis of Vzz holds 1.28 electrons, and the two across it 1.94 each on average. These counts move charge from anions to cations, so they compare only between sites with like neighbours, and to about 0.03 electron. In our tests such counts followed large changes of a gradient, but not always those of about 10%."]}, "run_times": {"this_property": ["r²SCAN+rVV10 single point with electric field gradients (56 atoms, 80 k-points): 30 s on 16 vCPUs (Intel Xeon).", "r²SCAN+rVV10 single point (56 atoms, 80 k-points): 36 s on 16 vCPUs (AMD EPYC).", "Together these used 18 vCPU-minutes."]}}